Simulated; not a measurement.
{"formula": "VMnRh6", "space_group": "P4/mmm", "property": "magnetic moments under pressure", "method": {"name": "r²SCAN, from cells of slightly less and more volume with the shape and atoms relaxed, at 0 K", "program": "dft", "known_error": "In our tests of r²SCAN on three strongly magnetic metals, the net moment's fall with pressure was within 12% of the measured one in two of them, but three times too small in YFe₂, and in 29 crystals whose d ln m/d ln V was 1 or more, another meta-GGA found no magnetic order in half, and typically differed by a factor of two in the rest."}, "notes": ["The remaining notes are on the crystal's structure and ground state.", "r²SCAN can give a metal moments that are too large, or that the real one lacks, and can choose the wrong order."], "caution": "The crystal's structure or ground state is in some doubt; see the notes after the results.", "structure": {"cell": {"a": 3.787, "c": 7.579}, "sites": [["V", "1a", 0, 0, 0], ["Mn", "1b", 0, 0, 0.5], ["Rh", "1c", 0.5, 0.5, 0], ["Rh", "1d", 0.5, 0.5, 0.5], ["Rh", "4i", 0, 0.5, 0.2433]], "relaxed_in": "r²SCAN", "starting_structure": "a calculated one from the Alexandria database"}, "values": {"log_moment_slope_with_log_volume": 0.69, "hydrostatic_bulk_modulus_GPa": 244}, "ground_state": {"method": "r²SCAN", "program": "dft", "energy_above_hull_meV_per_atom": 0, "magnetic_order": "antiferromagnetic", "kind_of_order_is_decided_in_this_method": false}, "notes_on_the_results": {"notes": ["With 2% less and more volume (steps of 0.02 in ln V), and the shape and atoms relaxed, in the same magnetic order, the pressure changes by +5.13 and −4.63 GPa, which is a bulk modulus of 244 GPa. Each 1% of volume changes a by 0.33% and c by 0.34%.", "The integral of the spin density's size, which is 0.57 μB per atom, changes by −1.42% when squeezed and by +1.35% when stretched, so d ln m/d ln V is 0.69.", "The remaining notes are on the crystal's structure and ground state.", "The magnetic order is undecided, since the lowest states are too close to rank with confidence."]}, "run_times": {"this_property": ["r²SCAN relaxation in a fixed cell, 5 runs (16 atoms, 392 k-points, spin-polarised): from 25 s (1 step) to 46 s (3 steps) on 16 vCPUs (AMD EPYC), summing to 3.0 min."]}}